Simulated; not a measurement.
{"formula": "Dy4GaSbS9", "space_group": "Aea2", "property": "the gap and the moments in HISS, a hybrid with two range separations", "method": {"name": "a middle-range hybrid, starting from the crystal as relaxed in r²SCAN", "program": "dft", "run_in": "HISS", "in_general": "HISS has exact exchange only at middle range (Lucero et al., 2012). Spin–orbit coupling and zero-point motion are left out. Allowing for those, in our tests it usually beat HSE06 in main-group semiconductors above 1.5 eV (tetrahedral ones mostly within 0.3), copper and silver halides, and wide-gap ionic crystals, though there it stays too narrow. Narrower gaps were too wide, and transition-metal oxides' by up to 3 eV. The DFT code gives the levels and the moments, and our own scripts find the band edges among them.", "caveats": ["The 4f electrons of Dy are held in the core, so these bands lack their levels, some of which may really lie inside a gap.", "The authors of HISS fitted its three parameters partly to the band gaps of a small set of solids, and this crystal may have been among them.", "Our PAW files hold the 4f electrons of Dy in the core, as those of a trivalent ion, so its 4f moments and levels are left out unless a method treats that shell by name."]}, "notes": ["The DFT code calculated the crystal as relaxed in r²SCAN, with no atom moved, in HISS, which has exact exchange only at middle range, on PBE: at most 36%, where two electrons are 0.8 Å apart, and none where they meet or are far apart.", "The 4f electrons of Dy are held in the core, so these bands lack their levels, some of which may really lie inside a gap."], "values": {"band_gap_by_HISS_in_eV": 3.54, "excess_of_the_least_direct_gap_over_the_band_gap_by_HISS_in_eV": 0.05}, "structure": {"cell": {"a": 13.488, "b": 13.842, "c": 14.099}, "sites": [["Dy", "8b", 0.0995, 0.1716, 0], ["Dy", "8b", 0.1039, 0.1093, 0.4534], ["Dy", "8b", 0.1865, 0.1659, 0.719], ["Dy", "8b", 0.1883, 0.3902, 0.4919], ["Ga", "8b", 0.0903, 0.3947, 0.2272], ["Sb", "8b", 0.1141, 0.4204, 0.7634], ["S", "4a", 0, 0, 0.0081], ["S", "4a", 0, 0, 0.6341], ["S", "8b", 0.014, 0.1928, 0.8197], ["S", "8b", 0.0695, 0.254, 0.575], ["S", "8b", 0.0819, 0.0945, 0.257], ["S", "8b", 0.0996, 0.4093, 0.9366], ["S", "8b", 0.1886, 0.3005, 0.1322], ["S", "8b", 0.1968, 0.4866, 0.316], ["S", "8b", 0.2442, 0.2321, 0.3873], ["S", "8b", 0.2464, 0.0578, 0.0713]], "relaxed_in": "r²SCAN", "starting_structure": "a measured one from the Crystallography Open Database"}, "notes_on_the_results": {"notes": ["Band gap (HISS): 3.54 eV, indirect, from a point near k = (0.35, 0.03, 0) to the zone-boundary point k = (0.5, 0, 1). The least direct gap is 3.59 eV, at a point near k = (0.28, 0.04, 0.06). r²SCAN's own gap is 2.61 eV, from a point near k = (0.35, 0.03, 0) to the zone-boundary point k = (0, 0, 1), and its least direct gap is 2.66 eV. Here k is in the reciprocal axes of the conventional cell."]}, "run_times": {"this_calculation": ["HISS single point with band energies (60 atoms, 4 k-points, bands at 6 k-points): 17 min on 32 vCPUs (AMD EPYC)."]}}